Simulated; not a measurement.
{"formula": "PdPtAu", "space_group": "P3m1", "property": "orbital make-up of the electronic states", "method": {"name": "r²SCAN, with Löwdin's projections of the states", "program": "our DFT code", "known_error": "In our tests on 61 crystals, our DFT code and VASP agreed within 0.05 eV on a centre and 1 point on a share nine times in ten, but another choice of orbitals often changes a share by 10 to 60% of itself, and typically moves a centre by 0.1 eV, or by 0.3 for an early metal's d and 0.7 for a metal's p."}, "notes": ["Our DFT code projects the states on free atoms' orbitals, made orthogonal by Löwdin's method, and our own script averages over energy, so counts and shares are approximate.", "A shell's centre is the mean energy of the middle 80% of its filled states, over all its element's atoms, and its marks are the means around their 10% and 90% points. Its count includes its share of the bonds, so a formally empty shell has one too.", "Energies are from the Fermi level, and states are counted down to −12 eV. A shell may have gaps between its marks, so its centre is a mean and needn't be a level. Weight in a distant band can pull a mark far out, and the centre too.", "Densities of states are of both spins, and are converged to about 5%, except beside narrow peaks and in dips. Those at the Fermi level are averaged over about 0.1 eV, so beside a steep edge they take in its tail.", "The rest of the states lies in shells that aren't named, such as most elements' outer s, or in no orbital, as between the atoms. Most metals' empty p shells aren't projected on, so their neighbours' counts and shares take in part of that weight.", "These states are calculated without spin–orbit coupling, which would split Au 5d and Pt 5d."], "caution": "The crystal's structure or ground state is in some doubt; see the notes after the results.", "values": {"filled_shells": {"Pd 4d": {"electrons_per_atom": 9.3, "centre_eV": -2.35, "lower_mark_eV": -4.7, "upper_mark_eV": -0.4}, "Pt 5d": {"electrons_per_atom": 9.0, "centre_eV": -2.88, "lower_mark_eV": -5.5, "upper_mark_eV": -0.5}, "Au 5d": {"electrons_per_atom": 9.7, "centre_eV": -4.17, "lower_mark_eV": -6.2, "upper_mark_eV": -1.6}}, "states_at_the_fermi_level_per_eV_per_atom": 1.07, "mean_states_per_eV_per_atom_in_ranges_from_the_fermi_level": {"−1.5 to 0 eV": 1.5, "−0.3 to 0 eV": 1.45, "0 to 0.3 eV": 0.73, "0 to 1.5 eV": 0.38}, "shares_at_the_fermi_level_percent": {"Pd 4d": 45, "Pt 5d": 41, "Au 5d": 7, "the rest": 7}, "states_at_the_fermi_level_per_eV_per_atom_of_its_element": {"Pd 4d": 1.44, "Pt 5d": 1.31, "Au 5d": 0.23}}, "structure": {"cell": {"a": 2.807, "c": 6.97}, "sites": [["Pd", "1a", 0, 0, 0], ["Pt", "1b", "1/3", "2/3", 0.3242], ["Au", "1c", "2/3", "1/3", 0.6668]], "relaxed_in": "r²SCAN", "starting_structure": "a calculated one from the Materials Project"}, "ground_state": {"method": "r²SCAN", "program": "our DFT code", "energy_above_hull_meV_per_atom": 61, "magnetic_order": "ferromagnetic", "kind_of_order_is_decided_in_this_method": false}, "notes_on_the_results": {"notes": ["Within 1.5 eV of the Fermi level the density of states, per eV and atom and averaged over about 0.1 eV, is highest (1.67) at −0.30 eV. Within 1.5 eV of the Fermi level it is lowest (0.27) at the upper end of that range.", "The remaining notes are on the crystal's structure and ground state.", "The magnetic order is undecided, since the lowest states are too close to rank with confidence. DFT often gives a metal weak moments that the real one lacks, so this one's may not be real.", "The moments vanish in a run with spin–orbit coupling, so the magnetic order that is given may exist only without it."]}, "run_times": {"this_property": ["Our DFT code, r²SCAN single point with density of states (3 atoms, 980 k-points, 7,290-point k-mesh for the density of states, spin-polarised): 82 s on 4 vCPUs (AMD EPYC)."]}}